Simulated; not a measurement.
{"formula": "Ni2FeO4", "space_group": "Fd-3m", "property": "surface energy and work function", "of": {"face": "(1 1 1)", "termination": "half a plane of Ni, with Fe at 0.59 Å beneath it as cut"}, "method": {"name": "r²SCAN on a slab", "program": "dft", "known_error": "In our r²SCAN tests on four faces of Fe and Ni, work functions were 0.25 to 1.0 eV too low, and Fe's mean surface energy matched measurement; other magnets' are untested."}, "notes": ["The slab was started in the crystal's magnetic order, and no other was tried at the face.", "The surface stress is rough: in our test on one face of a metal, it went from 0.8 to 1.9 N/m with the mesh and the thickness.", "The moments are sizes, for each element's outermost atoms, however deep those lie. Each is within a sphere whose radius is about 0.4 of its atom's shortest bond, so a change in that bond at the face changes the value by that alone.", "The cut leaves half of one plane on each side, and a face that ends in a whole plane can have very different values.", "The cut breaks 10.3 Ni–O (1.98 Å) and 6.9 Fe–O (1.90 Å) bonds per nm², for the two new faces together.", "In r²SCAN+U (U = 2.4 eV on Ni and 2.5 eV on Fe) the crystal is a metal. Here it's relaxed and cut without the U, which our slabs keep only for closed shells, or for magnets with a clear gap. The slab's d or f electrons may still have settled in other orbitals than the crystal's, which isn't checked directly.", "The slab's atoms weren't shaken in DFT, so any distortion that orders the orbitals at the face may have been missed. In our tests with a U on six faces whose ions have a choice of orbitals, shaking lowered two surface energies, by 12 and 23%.", "The slab is bare and stoichiometric. A learned potential (PET-OMat) chose its cut and starting positions, from which r²SCAN relaxed it. A reconstruction may have been missed, and no other thickness was tried.", "The remaining notes are on the crystal's structure and ground state.", "Without a U, r²SCAN can turn an insulating oxide or halide with moments into a metal.", "r²SCAN can give a metal moments that are too large, or that the real one lacks, and can choose the wrong order."], "structure": {"origin_choice": 2, "cell": {"a": 8.192}, "sites": [["Ni", "16c", 0, 0, 0], ["Fe", "8b", 0.375, 0.375, 0.375], ["O", "32e", 0.2414, 0.2414, 0.2414]], "relaxed_in": "r²SCAN", "starting_structure": "a calculated one from the Materials Project", "slab": {"atoms": 84, "thickness_A": 14.2, "surface_cell": {"a": 5.79, "b": 10.03, "gamma": 90.0}}}, "values": {"surface_energy_J_per_m2": 1.76, "work_function_eV": 4.28, "tensile_surface_stress_averaged_over_directions_N_per_m": -0.4, "outer_atoms_move_out_from_slab_middle_A": {"Ni": -0.06}, "moment_within_spheres_of_topmost_atoms_μB": {"Ni": 1.34, "Fe": 3.35}, "their_moment_within_spheres_in_the_crystal_μB": {"Ni": 1.17, "Fe": 3.55}}, "ground_state": {"method": "r²SCAN", "program": "dft", "energy_above_hull_meV_per_atom": 0, "magnetic_order": "ferrimagnetic"}, "notes_on_the_results": {"notes": ["Another cut of this face gives 1.84 J/m², as the mean of its two sides.", "Another cut of this face gives 1.94 J/m², as the mean of its two sides."]}, "run_times": {"this_property": ["The learned potential PET-OMat, first guess at the structure, which DFT may not use (14 atoms): 8 s on 4 vCPUs (AMD EPYC).", "The learned potential PET-OMat, screening and relaxations of candidate slabs, 4 runs: from 88 s (at most 96 atoms, 1 face) to 3.6 min (at most 128 atoms, 2 faces) on 16 vCPUs, summing to 10 min.", "r²SCAN relaxation in a fixed cell, 6 runs (spin-polarised, cell with vacuum): from 68 s (42 atoms, 49 k-points, 7 steps) to 6.0 min (84 atoms, 28 k-points, 7 steps) on 16 vCPUs, summing to 23 min.", "r²SCAN single point, 11 runs (spin-polarised): from 48 s (14 atoms, 1,400 k-points) to 5.5 min (84 atoms, 60 k-points, cell with vacuum) on 16 vCPUs (AMD EPYC), summing to 31 min.", "Together these used 17 vCPU-hours.", "These runs were for 6 cuts of its faces together."]}}